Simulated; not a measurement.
{"title": "The resistivity that dilute Se adds to W", "method": "Plane-wave PAW DFT in our DFT code, at 570 eV with a Fermi–Dirac smearing of 0.1 eV. In a small cell of 64 sites, r²SCAN relaxed each defect from one or more shaken starts with no symmetry, and the lowest end was searched for lower electronic and magnetic states in each functional but LAK, which is run without spin, and only where r²SCAN finds no moment. A moment that gains under 0.01 eV is dropped. That form, and up to two within 0.2 eV of it, were then relaxed with their symmetry held in a large cell of 216 sites at the crystal's own lattice, which chose between them. The resistivity is that of a lone defect in the infinite metal, to all orders in the large cell's self-consistent potential (on 4×4×4 k-points), and is averaged over its equivalent sites and orientations. One at.% is one defect for each 100 of the crystal's atoms. PBEsol, RPBE and LAK take the same structure, scaled to their own volume of the crystal. It's the cold, dilute limit, with no phonons, clusters or Kondo effect, and with no spin–orbit coupling unless that is named.", "our tests": "In our r²SCAN tests on about ten symmetric defects in six good metals, a denser mesh or a smearing of 0.04 eV changed the resistivity by at most 2%, and a cell of half the size by at most 4% (or 5% for one very weak scatterer). On 28 impurities' places, about twice as many fresh starts of the same kinds found nothing lower by more than about 0.01 eV, but other kinds of start often did. The functionals' spread is no bound on the error. Where H, B, C, N, O, F, P, S, Cl or Ar stands for a host atom, it was also searched from farther off that site. That found a lower form or pair at about one site in five, as their records say. Other guests had that search only in a few roomy hosts. About 600 of the searched sites also had a wider search in VASP, which led to a still lower form or pair at about 4% of them, so some of the rest probably have one too.", "lab check": "This method passed its lab check on elemental metals. The main method differed from the measured residual resistivities of 67 solutes and vacancies, in 12 elemental metals, by 30% on average, where our limit for passing is 35%. The 6 vacancies were off by a factor of 1.6 on average (5 too high), and the 12 solutes in cobalt by a factor of 1.6 on average (11 too low). The worst was a magnetic solute, too low by a factor of 4.9 in r²SCAN, but within a quarter in three other functionals. The main method differed from 6 less certain values, among them Ru's only two, by a factor of 2.3 on average. We found no measurement for Rh, Ir or a compound.", "host": {"formula": "W", "structure": "bcc", "space group": "Im-3m (229)", "a, b and c in r²SCAN, Å": [3.169, 3.169, 3.169]}, "defects": [{"defect": "Se on the W site", "the added resistivity in the dilute limit, in µΩ·cm per at.%, as a mean over directions": {"r²SCAN": 10.7, "PBEsol": 9.02, "RPBE": 9.59, "LAK": 12.5}, "the methods' range, as % of their mean": 33, "that resistivity from the small cell, in r²SCAN": {"relaxed": 11.0, "with the host's atoms left on their sites": 11.1, "relaxed, with spin–orbit coupling": 17.5}, "the relaxed defect, in r²SCAN": {"nearest atoms' distances from it, Å (and those of their sites in the perfect crystal)": ["8 W at 2.76 (2.74)", "6 W at 3.20 (3.17)"], "largest move of a host atom, Å": 0.03, "swelling of the crystal at a fixed number of sites, Å³, from the stress": -0.1, "Bader charge, e": -0.74}, "search": {"starts": 1}, "doubts": ["Some of these results are doubtful; see the notes after them."], "notes_on_the_results": {"doubts": ["Spin–orbit coupling, which these values lack, raises the small cell's by 59%."]}}], "series": ["The resistivity of Se in place of an atom in conductors for wiring", "The resistivity of foreign atoms on the W site of W"], "structures, in r²SCAN": {"crystal": {"primitive vectors, Å": [[-1.5845, 1.5845, 1.5845], [1.5845, -1.5845, 1.5845], [1.5845, 1.5845, -1.5845]], "atoms, Å": ["W 0 0 0"], "supercell, in primitive vectors": [[6, 0, 0], [0, 6, 0], [0, 0, 6]]}, "Se on the W site": {"place in the crystal, Å": [0.0, 0.0, 0.0], "nearest atoms, from there": ["Se 0 0 0", "W 1.594 1.594 -1.594", "W -1.594 -1.594 1.594", "W 1.594 -1.594 1.594", "W -1.594 1.594 -1.594", "W -1.594 1.594 1.594", "W 1.594 1.594 1.594", "W 1.594 -1.594 -1.594", "W -1.594 -1.594 -1.594", "W 3.198 0 0", "W -3.198 0 0", "W 0 3.198 0", "W 0 0 3.198", "W 0 -3.198 0", "W 0 0 -3.198", "W 0 -3.166 3.166", "W 0 3.166 -3.166", "W -3.166 0 3.166", "W 3.166 3.166 0", "W 3.166 0 3.166", "W -3.166 3.166 0", "W 0 3.166 3.166", "W 0 -3.166 -3.166", "W 3.166 0 -3.166", "W 3.166 -3.166 0", "W -3.166 0 -3.166", "W -3.166 -3.166 0"]}}, "run_times": ["r²SCAN relaxation of the perfect crystal in our DFT code (1 atoms): 5 s on 8 vCPUs (AMD EPYC).", "r²SCAN relaxations from several starts, without symmetry, in our DFT code (64 atoms): 2,085 s on 16 vCPUs (Intel Xeon).", "r²SCAN search for lower electronic states in our DFT code (64 atoms): 1,150 s on 16 vCPUs (Intel Xeon).", "PBEsol stresses of the perfect crystal, for its volume, in our DFT code (1 atoms): 7 s on 8 vCPUs (AMD EPYC).", "PBEsol search for lower electronic states in our DFT code (64 atoms): 296 s on 16 vCPUs (AMD EPYC 9755).", "RPBE stresses of the perfect crystal, for its volume, in our DFT code (1 atoms): 7 s on 8 vCPUs (AMD EPYC).", "RPBE search for lower electronic states in our DFT code (64 atoms): 263 s on 16 vCPUs (Intel Xeon).", "r²SCAN relaxation in our DFT code (216 atoms): 406 s on 16 vCPUs (AMD EPYC 9755).", "r²SCAN residual resistivity in our DFT code, 3 runs (64 to 216 atoms): 67 to 1,105 s each on 16 vCPUs (Intel Xeon 6975P-C, Intel Xeon Platinum 8375C).", "PBEsol residual resistivity in our DFT code (216 atoms): 724 s on 16 vCPUs (AMD EPYC 9755).", "RPBE residual resistivity in our DFT code (216 atoms): 754 s on 16 vCPUs (AMD EPYC 9755).", "LAK stresses of the perfect crystal, for its volume, in our DFT code (1 atoms): 7 s on 8 vCPUs (AMD EPYC).", "LAK residual resistivity in our DFT code, in which at least one calculation stopped for want of memory: 445 s on 16 vCPUs (AMD EPYC 9755).", "LAK residual resistivity in our DFT code (216 atoms): 27 s on one H100.", "r²SCAN+SOC residual resistivity in our DFT code (64 atoms): 595 s on 16 vCPUs (AMD EPYC 9755).", "r²SCAN single point on the perfect supercell in our DFT code, 2 runs (64 to 216 atoms): 17 to 57 s each on 16 vCPUs (AMD EPYC).", "PBEsol single point on the perfect supercell in our DFT code (216 atoms): 54 s on 16 vCPUs (AMD EPYC).", "RPBE single point on the perfect supercell in our DFT code (216 atoms): 72 s on 16 vCPUs (AMD EPYC).", "r²SCAN stresses of the perfect crystal, for its volume, in our DFT code (1 atoms): 6 s on 8 vCPUs (AMD EPYC)."]}